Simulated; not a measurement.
{"formula": "MoMnAs2", "space_group": "Pmn2_1", "property": "electric field gradients and quadrupole couplings", "method": {"name": "r²SCAN", "program": "dft", "known_error": "In our tests on 74 crystals, none a known magnet or with a U, 83 quadrupole couplings lay typically 10% from the measured ones, but small ones can be far off, and in four salts with nearly degenerate d orbitals Fe's Mössbauer splittings were mostly 1.6 to 3 times too large."}, "notes": ["The gradients are for atoms at rest. Vzz is the tensor's principal value of largest size. A coupling is the size of eQVzz/h, for the isotope's tabulated quadrupole moment Q (Stone, IAEA, INDC(NDS)-0833, 2021). A site's number counts its element's sites in the structure's order.", "The gradients are those of the magnetic state, whose order, uneven filling of the orbitals or slight distortion can give a site a gradient or an asymmetry that the structure's symmetry forbids. Where it makes a site's atoms differ, the largest is given. An NQR line leaves out the hyperfine field of that order, which would split it.", "The remaining notes are on the crystal's structure and ground state.", "r²SCAN can give a metal moments that are too large, or that the real one lacks, and can choose the wrong order."], "caution": "Some of these results are doubtful; see the notes after them.", "values": {"sites": {"Mo": {"Vzz_1e21_V_per_m2": 5.68, "asymmetry": 0.2, "isotope": "95Mo", "quadrupole_coupling_size_MHz": 3.02, "highest_NQR_line_MHz": 0.899}, "Mn": {"Vzz_1e21_V_per_m2": 1.88, "asymmetry": 0.37, "isotope": "55Mn", "quadrupole_coupling_size_MHz": 15.0, "highest_NQR_line_MHz": 4.39}, "As1": {"Vzz_1e21_V_per_m2": 2.04, "asymmetry": 0.64, "Vzz_axis": "at 65° to its shortest bond (to Mn)", "isotope": "75As", "quadrupole_coupling_size_MHz": 15.3, "highest_NQR_line_MHz": 8.17}, "As2": {"Vzz_1e21_V_per_m2": -12.7, "asymmetry": 0.42, "Vzz_axis": "towards a neighbouring Mo", "isotope": "75As", "quadrupole_coupling_size_MHz": 95.5, "highest_NQR_line_MHz": 49.1}}}, "structure": {"cell": {"a": 3.41, "b": 5.903, "c": 6.403}, "sites": [["Mo", "2a", 0, 0.2467, 0], ["Mn", "2a", 0, 0.7465, 0.1139], ["As", "2a", 0, 0.0524, 0.3806], ["As", "2a", 0, 0.5506, 0.733]], "relaxed_in": "r²SCAN", "starting_structure": "a calculated one from the Materials Project"}, "ground_state": {"method": "r²SCAN", "program": "dft", "energy_above_hull_meV_per_atom": 34, "magnetic_order": "ferromagnetic"}, "notes_on_the_results": {"notes": ["By Löwdin's projections, As1's p orbital along the axis of Vzz holds 1.20 electrons, and the two across it 1.26 each on average; As2's p orbital along the axis of Vzz holds 1.29 electrons, and the two across it 1.18 each on average. These counts move charge from anions to cations, so they compare only between sites with like neighbours, and to about 0.03 electron. In our tests an imbalance of under 0.2 electron followed the gradient poorly.", "At Mo and Mn, a coarser mesh of k-points may change the gradient by up to a quarter, or by 0.04 × 10²¹ V/m² where it is small."]}, "run_times": {"this_property": ["r²SCAN single point with electric field gradients, 2 runs (8 atoms, spin-polarised): 95 s (1,456 k-points) and 3.2 min (3,060 k-points) on 16 vCPUs (AMD EPYC).", "r²SCAN single point (8 atoms, 672 k-points, spin-polarised): 56 s on 16 vCPUs (AMD EPYC).", "Together these used 91 vCPU-minutes."]}}